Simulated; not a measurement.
{"formula": "V2SnC", "space_group": "P6_3/mmc", "property": "relaxed structure and formation energy", "method": {"name": "r²SCAN", "program": "dft", "known_error": "On magnetic metals in our tests, it missed measured formation enthalpies by 0.08 eV per atom and volumes by 2% on average. Its competing phases and elements may have used any of our builds. Put on one zero, their energies agreed within 0.13 meV per atom in nine of ten, but about one magnetic run in fifty ended in another state."}, "notes": ["A learned potential took the relaxation's first steps, and DFT finished it. No distortion of lower symmetry was looked for, except any that an order of spins or orbitals brings, so the crystal may be unstable against one.", "The values with spin–orbit coupling rest on a further run, with no atom moved and the spins started along c. All the others leave it out.", "The hull is built from a list of measured and predicted phases of these elements, in the same method. Most of those were relaxed by a learned potential and then loosely by DFT, which in a few left the potential's cell as it was.", "In our tests the cohesive energies of 22 transition metals missed by 0.4 eV per atom on average, and a compound carries its elements' errors in proportion.", "The states at the Fermi level are averaged over about 0.1 eV.", "Our list of phases has no other structure of this formula, so none was compared.", "r²SCAN puts grey tin, the reference for Sn, about 0.1 eV per atom too far below white tin, the metal (against the real difference in Mehl et al., arXiv:2010.07168). So a metal's formation energy can be about 0.1 eV too high for each Sn atom, as our fit to measured intermetallics also finds, with a wide scatter. That changes its energy above the hull only where elemental Sn is a competing phase."], "caution": "Some of these results are doubtful; see the notes after them.", "structure": {"cell": {"a": 3.12, "c": 12.835}, "sites": [["V", "4f", "1/3", "2/3", 0.5755], ["Sn", "2c", "1/3", "2/3", 0.25], ["C", "2a", 0, 0, 0]], "relaxed_in": "r²SCAN", "before_relaxation": {"source": "a calculated one, made by putting other elements into a structure from the Materials Project or the Crystallography Open Database and relaxing it with the learned potential PET-OMat", "space_group": "P6_3/mmc", "cell": {"a": 3.098, "c": 13.079}, "sites": [["V", "4f", "1/3", "2/3", 0.5776], ["Sn", "2c", "1/3", "2/3", 0.25], ["C", "2a", 0, 0, 0]]}}, "values": {"formation_energy_eV_per_atom": -0.385, "energy_above_hull_meV_per_atom": 44, "cohesive_energy_eV_per_atom": 5.44, "band_gap_eV": 0.0, "states_at_fermi_level_per_eV_per_atom": 0.56, "unenhanced_sommerfeld_coefficient_mJ_per_K2_per_mol_of_atoms": 1.31, "density_g_per_cm3": 7.14, "volume_Å3_per_atom": 13.53, "magnetic_order": "antiferromagnetic", "kind_of_order_is_decided_in_this_method": false, "net_moment_μB_per_formula_unit": 0.0, "formation_energy_with_spin_orbit_eV_per_atom": -0.385, "band_gap_with_spin_orbit_eV": 0.0, "states_at_fermi_level_with_spin_orbit_per_eV_per_atom": 0.56, "dimensions_of_bonding": 3, "is_polar": false, "nearest_neighbours_Å": {"V–C": 2.05, "V–Sn": 2.87}, "neighbours": {"V": "3 C at 2.05 Å, 9 V (3 at 2.65 and 6 at 3.12 Å) and 3 Sn at 2.87 Å", "Sn": "6 V at 2.87 Å and 6 Sn at 3.12 Å [anticuboctahedron]", "C": "6 V at 2.05 Å [CV₆ octahedron, angles 81 to 99°]"}, "lowest_mixture_of_other_formulas": [{"formula": "V2C", "space_group": "Pnma", "share_of_atoms": 0.75, "formation_energy_eV_per_atom": -0.572, "structure_is_by_analogy": true}, {"formula": "Sn", "share_of_atoms": 0.25}], "energy_above_that_mixture_meV_per_atom": 44}, "notes_on_the_results": {"notes": ["Through its 3 C, V shares edges with 3 V, and corners with 9 V (V–C–V 99 to 180°). That count leaves out Sn.", "The formation energy is relative to bcc V, grey Sn and graphite.", "The V₂C in the mixture lies 9 meV per atom below a measured form, which is in space group Pbcn (COD 1533881).", "The relaxed crystal is itself among the listed phases, one built by analogy with a form of Nb₂SnC.", "The magnetic order is undecided, since the lowest states are too close to rank with confidence. DFT often gives a metal weak moments that the real one lacks, so this one's may not be real."]}, "run_times": {"relaxation_and_ground_state": ["The learned potential PET-OMat, first guess at the structure, which DFT may not use (8 atoms): 10 s on 4 vCPUs (AMD EPYC).", "r²SCAN single point, 11 runs: from 4 s (8 atoms, 432 k-points, light settings) to 38 s (8 atoms, 1,024 k-points, spin-polarised) on 4 vCPUs, summing to 2.7 min.", "r²SCAN single point, 2 runs (16 atoms, 216 k-points, spin-polarised, light settings): 8 to 10 s each on 16 vCPUs.", "r²SCAN relaxation, 3 runs (8 atoms): from 10 s (1,024 k-points, 5 steps) to 19 s (432 k-points, spin-polarised, 7 steps) on 4 vCPUs, summing to 41 s.", "r²SCAN relaxation (8 atoms, 1,024 k-points, spin-polarised, 5 steps): 15 s on 16 vCPUs (AMD EPYC).", "r²SCAN single point (8 atoms, 363 k-points, spin-polarised, light settings): 3.1 min on 4 vCPUs (Intel Xeon 6975P-C).", "r²SCAN single point with band energies (8 atoms, 1,024 k-points, bands at 164 k-points, spin-polarised): 64 s on 4 vCPUs (Intel Xeon 6975P-C).", "r²SCAN single point with density of states (8 atoms, 243 k-points, 1,944-point k-mesh for the density of states, spin-polarised): 19 s on 4 vCPUs (AMD EPYC 9R45).", "r²SCAN single point with density of states (8 atoms, 243 k-points, 1,944-point k-mesh for the density of states, spin-polarised): 10 s on 16 vCPUs (AMD EPYC).", "r²SCAN+SOC single point with density of states (8 atoms, 243 k-points, 1,944-point k-mesh for the density of states): 2.5 min on 4 vCPUs (AMD EPYC 9R45).", "Together these used 54 vCPU-minutes."]}}